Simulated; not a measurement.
{"formula": "SrMgTe2", "space_group": "R-3m", "property": "lattice thermal conductivity", "of": {"temperature_K": 600}, "method": {"name": "the phonons' Boltzmann equation with three-phonon, four-phonon and isotope scattering, and wave-like tunnelling between branches, on forces from r²SCAN+rVV10", "program": "The DFT code, phono3py 4.13 and FourPhonon 1.3, with our own scripts for the force constants", "known_error": "In our tests near 300 K, some in PBEsol, crystals that were too anharmonic for this method or had imaginary modes came out at 0.3 to 4 times the measured value."}, "notes": ["Sr and Mg are ordered here on sites with like surroundings, over which a real sample may mix them at random. The conductivity is the ordered model's. Scattering by disorder is left out, so the disordered alloy's may be several times lower, above all where it mixes unlike masses.", "Wavevectors q are in the reciprocal axes of the conventional cell.", "The values leave out spin–orbit coupling.", "The remaining notes are on the crystal's structure and ground state.", "The gap in r²SCAN+rVV10 is typically 20 to 30% too narrow, by our tests.", "With spin–orbit coupling a gap in r²SCAN+rVV10 is usually too narrow, so it needn't be nearer the real one than the gap without."], "caution": "Some of these results are doubtful; see the notes after them.", "values": {"conductivity_W_per_m_K": null}, "structure": {"cell": {"a": 4.443, "c": 21.936}, "sites": [["Sr", "3a", 0, 0, 0], ["Mg", "3b", 0, 0, 0.5], ["Te", "6c", 0, 0, 0.2395]], "relaxed_in": "r²SCAN+rVV10", "starting_structure": "a calculated one from the Alexandria database"}, "ground_state": {"method": "r²SCAN+rVV10", "program": "dft", "energy_above_hull_meV_per_atom": 57, "magnetic_order": "none"}, "notes_on_the_results": {"notes": ["The conductivity isn't settled, since in displacements as large as thermal motion's at 600 K the cubic forces are 30.8% of the harmonic ones, and we trust force constants of the lattice at rest only up to 30%. The fitted force constants give no imaginary phonon.", "Its phonons' widths are on average 11.2% of their frequencies, where we trust this perturbation theory only up to 8%. The solution itself came to 1.14 W/(m K), as a mean over directions. That and the figures below may be far off, and count as no values. In our tests, crystals that were too anharmonic mostly came out at 0.4 to 0.9 times their measured conductivities, but CuI at 4 times. The force constants were fitted to the forces in 108 randomly displaced supercells, with Born charges found by perturbation theory with r²SCAN.", "By direction, the solution came to 1.01 W/(m K) in the plane of a and b, and 1.41 along c.", "The heat capacity is 1.32 MJ/(m³ K). In displacements as large as classical thermal motion's, the cubic forces are 31% of the harmonic ones. The strongest bonds set that figure, which says little of a loosely held atom. Over all the modes, most of which carry little heat, the phonons' widths are on average 11.2% of their frequencies. Four-phonon collisions make 18% of the scattering of those that carry the heat.", "Half of the heat is carried by phonons below 51 cm⁻¹, and nine tenths below 102, in a spectrum that reaches 244. Half is carried by free paths of over 5.2 nm, in modes that hold 3.3% of the heat capacity. Half is carried by phonons that are faster than 1.8 km/s, and half by those that live longer than 2.8 ps. These medians follow whichever modes still carry the heat, so more scattering can raise them.", "By frequency, in steps of 20 cm⁻¹ from zero, the shares of the heat are 12, 28, 20, 14, 15, 6 and 2%, with 3% above 140. By branch, counted from the lowest at each wavevector, the first 6 carry 27, 21, 23, 6, 11 and 6%, and the other 6 together 6%.", "These are the 8 modes with the largest shares of the heat on this mesh of 3,249 wavevectors, each with its number of equivalent wavevectors, its frequency, speed and lifetime, and their joint share: branch 3 at q = (0, 0, 1/3), ×2, 20 cm⁻¹, 3.9 km/s, 52 ps, 3.7%; branch 2 at q = (1/19, 0, 1/3), ×6, 15 cm⁻¹, 2.1 km/s, 56 ps, 2.5%; branch 3 at q = (1/19, 0, 0), ×6, 17 cm⁻¹, 3.8 km/s, 16 ps, 2.4%; branch 1 at q = (0, 1/19, 1/3), ×6, 14 cm⁻¹, 2.1 km/s, 44 ps, 2.0%; branch 1 at q = (1/19, 1/19, 2/3), ×12, 27 cm⁻¹, 1.9 km/s, 32 ps, 1.8%; branch 3 at q = (0, 1/19, 1/3), ×6, 27 cm⁻¹, 3.9 km/s, 10 ps, 1.5%; branch 2 at q = (2/19, 0, 1/3), ×6, 21 cm⁻¹, 1.9 km/s, 46 ps, 1.3%; branch 1 at q = (1/19, 0, 1/3), ×6, 14 cm⁻¹, 2.1 km/s, 22 ps, 1.0%. The modes nearest Γ also stand for the longer waves that the mesh misses, so their shares, and those of the lowest frequencies, depend on the mesh. The four-phonon rates are sampled at random, so the lifetime and share of a mode that is scattered mostly that way can be far off.", "It would be 21% higher without four-phonon scattering, the same with one isotope of each element, and 1% lower by relaxation times, which treat every collision as resisting the flow. Tunnelling between modes gives 16% of it, or 0.18 W/(m K), which is left out of the shares of the heat above. Our own correction for the longest sound waves, which phono3py's mesh samples poorly, gives 6% of the conductivity. In grains of 100 nm, whose walls scatter every phonon, it is 0.99 W/(m K), or 87% as much. That includes 0.18 W/(m K) of tunnelling, which was calculated again with the walls' scattering added to the modes' widths. Of the heat in those grains, tunnelling aside, half is carried below 57 cm⁻¹ and nine tenths below 105, and the lowest three branches carry 66%. With tunnelling, the conductivity within such a grain is 0.91 W/(m K) along a, 0.91 along b and 1.17 along c. Tunnelling isn't calculated again for the mean values without four-phonon scattering and with one isotope of each element, but is held at 0.18 W/(m K).", "By the fitted force constants, the lowest optical mode at Γ is 84 cm⁻¹, moving the atoms mostly perpendicular to c, with 100% of its kinetic energy on Te; and the lowest mode of the waves that double the cell, at q = (0, 0, 3/2), is 45 cm⁻¹, moving the atoms mostly perpendicular to c, with 64% of its kinetic energy on Te and 36% on Sr. A mode can be low because its atoms are heavy, so these shares needn't show which atom is held most loosely.", "At 600 K its phonons are strongly damped. Heat then also shifts their frequencies, which is left out, and can change the value by a third or more.", "A separate calculation of its harmonic spectrum, by frozen waves, found no imaginary mode at its own wavevectors."]}, "run_times": {"this_property": ["Drawing of randomly displaced supercells: 1 s on 4 vCPUs (Intel Xeon).", "r²SCAN+rVV10 single point, 80 runs: from 7 s (20 atoms, 16 k-points) to 37 s (32 atoms, 18 k-points) on 16 vCPUs (Intel Xeon), summing to 17 min.", "r²SCAN+rVV10 single point, 32 runs: from 7 s (16 atoms, 2×2×2 k-mesh) to 26 s (24 atoms, 8 k-points) on 4 vCPUs, summing to 9.7 min.", "r²SCAN DFPT permittivity and Born charges with their ground state (4 atoms, 108 k-points, 256-point k-mesh for the density and further k-points of its own for the field's response): 35 s on 4 vCPUs (Intel Xeon).", "phono3py and FourPhonon, phonon Boltzmann transport with three-phonon scattering and randomly sampled four-phonon processes, after a fit of force constants to given forces (4 atoms, 3,249 three-phonon q-points): 1.7 min on 16 vCPUs (AMD EPYC).", "Together these used 5.6 vCPU-hours."]}}